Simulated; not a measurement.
{"formula": "MnCO3", "space_group": "Pnma", "property": "altermagnetism and spin splitting", "method": {"name": "r²SCAN+U (U = 1.7 eV on Mn)", "program": "dft", "known_error": "Its classing of a given order agreed with a second analysis for all 137 antiferromagnets in our tests, and r²SCAN overstated the largest splitting by 40% in the one metal that we set against photoemission (Yang et al., arXiv:2405.12575)."}, "notes": ["The remaining notes are on the crystal's structure and ground state.", "In our tests on oxides of divalent Mn or Ni, the gap in r²SCAN with a U was mostly too narrow, by up to 1.8 eV.", "r²SCAN+U can choose the wrong magnetic order, or give one to a crystal that really has none."], "structure": {"cell": {"a": 6.133, "b": 7.865, "c": 4.414}, "sites": [["Mn", "4a", 0, 0, 0], ["C", "4c", 0.134, 0.25, 0.4915], ["O", "4c", 0.0456, 0.25, 0.2288], ["O", "8d", 0.1815, 0.1081, 0.6216]], "relaxed_in": "r²SCAN+U (U = 1.7 eV on Mn)", "starting_structure": "a calculated one from the Open Quantum Materials Database"}, "values": {"is_altermagnet": true, "largest_spin_moment_within_a_sphere_μB": 4.29, "wave_type": "d", "mean_splitting_in_the_top_1_eV_of_filled_states_eV": 0.041, "mean_splitting_in_the_bottom_1_eV_of_empty_states_eV": 0.019, "largest_splitting_in_those_filled_states_eV": 0.311, "is_clearly_below_other_sorts_of_order": true, "best_other_order_less_best_altermagnet_meV_per_magnetic_atom": 2.8}, "measured": ["Measured on MnCO3 (calcite, R-3c): ordered moment 5 μB (for Mn)."], "ground_state": {"method": "r²SCAN+U", "program": "dft", "energy_above_hull_meV_per_atom": 32, "magnetic_order": "antiferromagnetic"}, "notes_on_the_results": {"notes": ["In the calculated order, spins are opposed in all of the Mn–Mn pairs at 3.78 Å and in all at 3.93 Å. The real crystal's pattern can be another.", "It is an altermagnet, of d-wave type. No translation or inversion takes one spin's atoms to the other's, but a twofold screw rotation does. So the two spins' bands are split, with a sign that changes across two surfaces through Γ. Of the orders that were searched, the best that isn't an altermagnet lies 2.8 meV per Mn higher. That compares the best order of each sort on the structure and k-points of the search's rougher runs, and so leaves out what each gains by relaxing. An order that alternates from cell to cell is no altermagnet. For each of the 7 distinct ways to double the cell, the one that is most like this order was also run, with no atom moved from this order's own relaxed structure. The lowest of those, which alternates across the (100) planes, lies 2.8 meV per Mn higher. The energy that is given for the best other order counts the lowest of the doubled cells too.", "The splittings leave out spin–orbit coupling, and are between each band and the same band of the other spin at its k-point. A mean splitting is over a mesh of 1,009 k-points that is skewed to keep off the planes where symmetry allows no splitting. The largest splitting found in the top 1 eV of the filled states is 0.31 eV, between −0.85 and −0.54 eV from the valence top, at a point near k = (0, 0.25, 0.17). Bands are paired in order of energy, which understates a splitting where they cross. Here k is in the reciprocal axes of the conventional cell.", "The remaining notes are on the crystal's structure and ground state.", "The crystal lies 32 meV per atom above another structure of this formula, a measured one (COD 2101387) in space group R-3c."]}, "run_times": {"this_property": ["r²SCAN+U single point with band energies, 2 runs (20 atoms, 200 k-points, bands at 252 k-points, spin-polarised): 29 to 31 s each on 16 vCPUs (AMD EPYC).", "r²SCAN+U single point, 8 runs (spin-polarised): from 10 s (20 atoms, 96 k-points) to 21 s (40 atoms, 48 k-points) on 16 vCPUs (AMD EPYC), summing to 2.4 min.", "Together these used 54 vCPU-minutes."]}}